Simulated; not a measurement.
{"film": "amorphous In–Ga–Zn oxide (In:Ga:Zn = 2:1:2)", "defect": "two H in an oxygen vacancy", "method": "Plane-wave PAW DFT in VASP 6.6.1, with the potentials In_d, Ga_d_GW, Zn, O and H, at 450 eV, in a periodic amorphous cell of about 72 metal atoms, made self-consistent at the one k-point (¼, ¼, ¼). Each run begins with a rough one in PBEsol, which in a charged cell gives a BRMIX warning, as it starts from neutral atoms. Every run is a single point at a structure that r²SCAN relaxed in our DFT code, in a cell that a learned potential had quenched. A defect's structure is a minimum from a search about one site. It needn't be the lowest there, nor its charge the stable one. The cell has one defect for about 100 O, and a uniform background cancels any charge. Its O are matched to the perfect film's by the least movement, which also names any vacant site, and a distance from the defect is from the nearest of that site and its H. r²SCAN and LAK are meta-GGAs, and HSE06 is a screened hybrid. A shift is a core electron's binding energy, as XPS sees it, less its element's mean in the perfect cell. An initial-state shift has no hole, and is that of the depth of r²SCAN's 1s level, for the metals too. A shift with the hole comes from the cost in total energy of taking an electron from one atom's O 1s, In 3d, Ga 2p or Zn 2p shell and out of the cell, while the valence electrons relax, without spin, and the atoms and the other core electrons are held. That cost less the 1s level's depth is set against its mean over eight O, or two atoms of that metal, drawn at random from the perfect cell, and the difference is added to the initial-state shift. A defect's cell is aligned with the perfect one on the levels of the half of the atoms that lie furthest from the defect. The atoms described are any hydroxyl's O, the nearest metal to any H on metal and, where electrons are trapped, the nearby metal or pair of metals whose spheres gain most s electrons in r²SCAN. Beside an H, those must also match the metals that hold the electrons in our DFT code. If that leaves no O or no metal, the most changed one is added, which is that within 4 Å whose 1s level the defect moves most, up or down. In, Ga and Zn count as bonded to O within 2.65, 2.35 and 2.5 Å, and to H within 2.45, 2.2 and 2.25, and H to O within 1.3. Sites with no such form, which can be most of them, give no value. Two sites that lead to one form count once, and a quantity is over those that have it in all its methods.", "film's_making": "The film is modelled by 7 cubic, periodic and stoichiometric cells of 161 atoms, with no surface and no hydrogen of their own. A learned potential cooled each from a melt, at 10 K/ps from 1,900 to 700 K, at no pressure. 1 more of this film's cells was dropped for beginning to crystallise. r²SCAN relaxed the cells to zero pressure, though a cube keeps a shear stress of about 1 GPa, and aged them: it put a vacancy (neutral, and +2) or a proton at each O, or a hydride beside each metal atom, relaxed, undid that and relaxed again, and kept any form that was over 0.04 eV lower with no O–O or metal–metal bond. A wider search can still find lower ones. A sputtered or ALD film isn't made so, and its structure may differ.", "known_errors": "An initial-state shift can have the wrong sign beside a defect: in our first 450 or so defects, r²SCAN's hole added 0.4 to 1.0 eV at a hydroxyl, and took 0.3 to 1.0 eV from a metal with trapped electrons, 0.2 ± 0.1 from a hydride's metal and 0.1 ± 0.2 from an O beside a vacancy. Beside a charged defect that was alone, with no free carriers, the shifts would be roughly 0.2 eV higher for each positive charge and lower for each negative one, which can be 100% of them, and that isn't added. The few drawn atoms leave the zero of the shifts with a hole unsure by about 0.04 eV, or 8% of a shift of 0.5 eV. In five defects' cells, a cutoff of 600 eV or four k-points moved r²SCAN's shifts by at most 0.01 eV, or 2% of their mean size. Between gases, such shifts were within about 5% of those of PySCF with all electrons, though each metal had only two or three gases. No larger cell was tried, and no second code has repeated a film.", "lab_check": "Against hydroxyls' measured O 1s shifts in eight crystalline hydroxides and oxyhydroxides, r²SCAN's were 14% (0.16 eV) off on average, mostly too small, which passes our bar of 25%. LAK's and HSE06's were 12% off. In amorphous InGaZnO₄, ZnGa₂O₄ and ZnAl₂O₄, seven separations of O 1s from a metal's line, less the same in that metal's own oxide, were 92% (0.23 eV) off in r²SCAN, which misses that bar, though the sources themselves scatter by 0.1 to 0.3 eV. The shifts of metal–metal bonds in GaSe and InSe had the right sign and were 33% too small, but are too few for a test. No shift at a vacancy or a hydride was checked.", "summary_of": "XPS shifts", "density_g/cm³": 6.03, "cells": 7, "the In 3d shift of the nearest metal to an H on metal at charge 0, with the hole, in eV": {"values": 7, "how_many_of_those_are_of_a_form_that": {"leaves a lasting rearrangement of the film": 2}, "mean": {"r²SCAN": -0.08, "LAK": -0.09, "HSE06": -0.1}, "standard_deviation": {"r²SCAN": 0.15, "LAK": 0.16, "HSE06": 0.17}, "least": {"r²SCAN": -0.35, "LAK": -0.39, "HSE06": -0.41}, "most": {"r²SCAN": 0.14, "LAK": 0.15, "HSE06": 0.14}}, "the O 1s shift of a hydroxyl's O at charge +2, with the hole, in eV": {"values": 7, "how_many_of_those_are_of_a_form_that": {"relaxes to another structure in HSE06": 2, "leaves a lasting rearrangement of the film": 1}, "mean": {"r²SCAN": 1.48, "LAK": 1.62, "HSE06": 1.51}, "standard_deviation": {"r²SCAN": 0.3, "LAK": 0.31, "HSE06": 0.31}, "least": {"r²SCAN": 1.04, "LAK": 1.15, "HSE06": 1.05}, "most": {"r²SCAN": 1.86, "LAK": 2.04, "HSE06": 1.93}}, "the O 1s shift of the most changed O within 4 Å at charge 0, with the hole, in eV": {"values": 7, "how_many_of_those_are_of_a_form_that": {"leaves a lasting rearrangement of the film": 3}, "mean": {"r²SCAN": -0.07, "LAK": -0.07, "HSE06": -0.07}, "standard_deviation": {"r²SCAN": 0.51, "LAK": 0.51, "HSE06": 0.52}, "least": {"r²SCAN": -0.78, "LAK": -0.78, "HSE06": -0.79}, "most": {"r²SCAN": 0.74, "LAK": 0.74, "HSE06": 0.75}}, "the Zn 2p shift of the nearest metal to an H on metal at charge 0, with the hole, in eV": {"values": 4, "how_many_of_those_are_of_a_form_that": {"leaves a lasting rearrangement of the film": 3}, "mean": {"r²SCAN": 0.39, "LAK": 0.36, "HSE06": 0.38}, "standard_deviation": {"r²SCAN": 0.39, "LAK": 0.43, "HSE06": 0.39}, "least": {"r²SCAN": -0.12, "LAK": -0.22, "HSE06": -0.12}, "most": {"r²SCAN": 0.71, "LAK": 0.72, "HSE06": 0.7}}, "the change from the perfect film in the mean initial-state shift of the O other than a hydroxyl's within 4 Å of the defect at charge +2, in eV": {"values": 7, "how_many_of_those_are_of_a_form_that": {"relaxes to another structure in HSE06": 2, "leaves a lasting rearrangement of the film": 1}, "mean": {"r²SCAN": 0.12}, "standard_deviation": {"r²SCAN": 0.07}, "least": {"r²SCAN": 0.01}, "most": {"r²SCAN": 0.21}}, "the change from the perfect film in the mean initial-state shift of the O within 4 Å of the defect at charge 0, in eV": {"values": 7, "how_many_of_those_are_of_a_form_that": {"leaves a lasting rearrangement of the film": 3}, "mean": {"r²SCAN": 0.02}, "standard_deviation": {"r²SCAN": 0.08}, "least": {"r²SCAN": -0.06}, "most": {"r²SCAN": 0.14}}, "the change from the perfect film in the number of the cell's O other than a hydroxyl's with an initial-state shift of over +0.8 eV at charge +2": {"values": 7, "how_many_of_those_are_of_a_form_that": {"relaxes to another structure in HSE06": 2, "leaves a lasting rearrangement of the film": 1}, "mean": {"r²SCAN": 0.43}, "standard_deviation": {"r²SCAN": 1.62}, "least": {"r²SCAN": -1.0}, "most": {"r²SCAN": 3.0}}, "the change from the perfect film in the number of the cell's O with an initial-state shift of over +0.8 eV at charge 0": {"values": 7, "how_many_of_those_are_of_a_form_that": {"leaves a lasting rearrangement of the film": 3}, "mean": {"r²SCAN": -0.14}, "standard_deviation": {"r²SCAN": 1.35}, "least": {"r²SCAN": -2.0}, "most": {"r²SCAN": 2.0}}}